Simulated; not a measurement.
{"formula": "UCr5P3", "space_group": "P2_1/m", "property": "altermagnetism and spin splitting", "method": {"name": "r²SCAN", "program": "dft", "known_error": "Its classing of a given order agreed with a second analysis for all 137 antiferromagnets in our tests, so it is as sure as the calculated order and structure."}, "notes": ["These values belong to the calculated collinear order, which may well not be the real one, and another order would have others.", "The values leave out spin–orbit coupling.", "The remaining notes are on the crystal's structure and ground state.", "r²SCAN puts the magnetic metals Cr, Fe and Co too low in energy beside many of their compounds, so one that has been made can seem unstable, most of all where that element is among its competing phases.", "A partly filled 5f shell has several states in r²SCAN, and a calculation can end in one that is up to 0.1 eV per atom above the lowest, with another gap and another ranking of the magnetic orders. In our tests, r²SCAN's volumes for metals with moments on uranium ran from 4% too small to 7% too large.", "The moments on uranium are the spins alone, without the orbital moment, which opposes the spin and is usually as large or larger. The real moments on uranium, and their order, may be quite different, and in many such metals they vanish.", "DFT can miss strong correlation in the 5f bands of uranium, so the real states at the Fermi level may be quite different.", "r²SCAN can give a metal moments that are too large, or that the real one lacks, and can choose the wrong order.", "r²SCAN's large moments on Cr made several metals' volumes over 5% too large in our tests."], "structure": {"cell": {"a": 7.212, "b": 3.736, "c": 9.706, "beta": 100.12}, "sites": [["U", "2e", 0.1922, 0.25, 0.2769], ["Cr", "2e", 0.0804, 0.25, 0.5894], ["Cr", "2e", 0.3821, 0.25, 0.008], ["Cr", "2e", 0.4603, 0.25, 0.5832], ["Cr", "2e", 0.6825, 0.25, 0.2268], ["Cr", "2e", 0.8678, 0.25, 0.9927], ["P", "2e", 0.1027, 0.25, 0.8436], ["P", "2e", 0.5682, 0.25, 0.8332], ["P", "2e", 0.7492, 0.25, 0.4874]], "relaxed_in": "r²SCAN", "starting_structure": "a calculated one from the Materials Project"}, "values": {"is_altermagnet": false, "largest_spin_moment_within_a_sphere_μB": 2.87}, "ground_state": {"method": "r²SCAN", "program": "dft", "energy_above_hull_meV_per_atom": 1, "magnetic_order": "antiferromagnetic"}, "notes_on_the_results": {"notes": ["In the calculated order, spins are opposed in all of the Cr2–Cr2 pairs at 2.55 Å and in all of the Cr2–Cr5 pairs at 2.59 Å. An element's sites are numbered as they come in the structure. The real crystal's pattern can be another.", "It isn't an altermagnet, since an inversion takes one spin's atoms to the other's, which makes the two spins' bands the same at every k-point. None of the orders that were searched is one."]}}